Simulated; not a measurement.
{"formula": "LaBi2Sb", "space_group": "P4/mmm", "property": "electric field gradients and quadrupole couplings", "method": {"name": "r²SCAN+rVV10", "program": "dft", "known_error": "In our tests on 74 crystals, 83 quadrupole couplings of various elements lay typically 10% from the measured ones, and within 25% four times in five, though small ones can be far off."}, "notes": ["The gradients are for atoms at rest. Vzz is the tensor's principal value of largest size. A coupling is the size of eQVzz/h, for the isotope's tabulated quadrupole moment Q (Stone, IAEA, INDC(NDS)-0833, 2021, and for Bi arXiv:2503.19488). The gradients are calculated with harder PAW data than usual, which can change the gradients at elements other than Bi by about a tenth.", "Spin–orbit coupling is left out, which can move the gradients at and beside Bi and Sb. In our tests it moved some heavy elements' by next to nothing, and Bi's in Bi₂Se₃ by over half."], "caution": "Some of these results are doubtful; see the notes after them.", "values": {"sites": {"La": {"Vzz_1e21_V_per_m2": 3.63, "asymmetry": 0.0, "isotope": "139La", "quadrupole_coupling_size_MHz": 18.1, "highest_NQR_line_MHz": 3.87}, "Bi": {"Vzz_1e21_V_per_m2": 58.9, "asymmetry": 0.09, "Vzz_axis": "at right angles to c", "isotope": "209Bi", "quadrupole_coupling_size_MHz": 601, "highest_NQR_line_MHz": 100}, "Sb": {"Vzz_1e21_V_per_m2": 38.2, "asymmetry": 0.0, "isotope": "121Sb", "quadrupole_coupling_size_MHz": 502, "highest_NQR_line_MHz": 151}}}, "structure": {"cell": {"a": 4.8, "c": 5.196}, "sites": [["La", "1a", 0, 0, 0], ["Bi", "2e", 0, 0.5, 0.5], ["Sb", "1c", 0.5, 0.5, 0]], "relaxed_in": "r²SCAN+rVV10", "starting_structure": "a calculated one from the Alexandria database"}, "ground_state": {"method": "r²SCAN+rVV10", "program": "dft", "energy_above_hull_meV_per_atom": 105, "magnetic_order": "none"}, "notes_on_the_results": {"notes": ["Among the atoms of Bi, Vzz lies along 2 different directions.", "By Löwdin's projections, Bi's p orbital along the axis of Vzz holds 0.93 electrons, and the two across it 1.13 each on average. These counts move charge from anions to cations, so they compare only between sites with like neighbours, and to about 0.03 electron. In our tests such counts followed large changes of a gradient, but not always those of about 10%.", "At La and Sb, a coarser mesh of k-points may change the gradient by up to a quarter, or by 0.04 × 10²¹ V/m² where it is small."]}, "run_times": {"this_property": ["r²SCAN+rVV10 single point with electric field gradients, 2 runs (4 atoms, 800 eV cutoff): 19 s (3,168 k-points) and 56 s (8,664 k-points) on 16 vCPUs (AMD EPYC).", "r²SCAN+rVV10 single point (4 atoms, 1,764 k-points): 27 s on 4 vCPUs (AMD EPYC).", "Together these used 22 vCPU-minutes."]}}